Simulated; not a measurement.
{"formula": "RbZn4SbO7", "space_group": "P6_3mc", "property": "Mössbauer parameters", "of": {"nucleus": "121Sb"}, "method": {"name": "r²SCAN", "program": "dft", "known_error": "In our tests its isomer shifts missed 16 measured ones by 0.5 mm/s on average, and its quadrupole couplings missed 83 measured ones of various elements, three of them Sb's, by 10% in the median."}, "notes": ["The parameters are for atoms at rest. Velocities are for the γ ray of 37.13 keV. The coupling is eQVzz, for the ground level's tabulated quadrupole moment Q of −543 mb (Stone, IAEA, INDC(NDS)-0833, 2021).", "The isomer shift is against InSb, from the density at the nucleus by a straight line that is fitted to the measured shifts of 16 sites. In our tests that line put InSb itself at +0.47 mm/s, and not at zero. How well it ranks similar crystals hasn't been tested.", "Spin–orbit coupling is left out, which can move the gradients at and beside Sb. In our tests it moved some heavy elements' by next to nothing, and Bi's in Bi₂Se₃ by over half.", "The remaining notes are on the crystal's structure and ground state.", "The gap of an oxide of Zn, Cd, In or tetravalent Sn in r²SCAN is often half the real one."], "structure": {"cell": {"a": 6.15, "c": 9.988}, "sites": [["Rb", "2b", "1/3", "2/3", 0], ["Zn", "2a", 0, 0, 0.0693], ["Zn", "6c", 0.1733, 0.8267, 0.3152], ["Sb", "2b", "1/3", "2/3", 0.627], ["O", "2a", 0, 0, 0.2642], ["O", "6c", 0.1784, 0.8216, 0.511], ["O", "6c", 0.4883, 0.5117, 0.7416]], "relaxed_in": "r²SCAN", "starting_structure": "a guess, made by putting other elements into another crystal's structure, and relaxing or resizing it with learned potentials"}, "values": {"sites": {"Sb": {"isomer_shift_mm_per_s": 7.74, "quadrupole_coupling_mm_per_s": -0.28, "Vzz_1e21_V_per_m2": 0.63, "asymmetry": 0, "Vzz_axis": "along c"}}}, "ground_state": {"method": "r²SCAN", "program": "dft", "energy_above_hull_meV_per_atom": 0, "magnetic_order": "none"}, "notes_on_the_results": {"notes": ["By Löwdin's projections, Sb's valence shell holds 1.01 s and 1.77 p electrons, of which the p orbital along the axis of Vzz holds 0.59 electrons, and the two across it 0.59 each on average. These counts move charge from anions to cations, so they compare only between sites with like neighbours, and to about 0.03 electron. In our tests an imbalance of under 0.2 electron followed the gradient poorly. In a few test crystals an s electron was worth about −19 mm/s of shift, and a p electron +1."]}, "run_times": {"this_property": ["r²SCAN single point with electric field gradients (26 atoms, 144 k-points): 46 s on 4 vCPUs (Intel Xeon).", "r²SCAN single point (26 atoms, 144 k-points): 62 s on 4 vCPUs (Intel Xeon).", "Together these used 7.2 vCPU-minutes."]}}